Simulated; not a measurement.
{"formula": "NaLi2US4", "space_group": "I-4m2", "property": "orbital make-up of the electronic states", "method": {"name": "r²SCAN, with Löwdin's projections of the states", "program": "our DFT code", "known_error": "In our tests on 61 crystals, our DFT code and VASP agreed within 0.05 eV on a centre and 1 point on a share nine times in ten, but another choice of orbitals often changes a share by 10 to 60% of itself, and typically moves a centre by 0.1 eV, or by 0.3 for an early metal's d and 0.7 for a metal's p."}, "notes": ["Our DFT code projects the states on free atoms' orbitals, made orthogonal by Löwdin's method, and our own script averages over energy, so counts and shares are approximate.", "A shell's centre is the mean energy of the middle 80% of its filled states, over all its element's atoms, and its marks are the means around their 10% and 90% points. Its count includes its share of the bonds, so a formally empty shell has one too.", "Energies are from the valence-band top, and states are counted down to −12 eV, or −17 for U 6d and S 3p. A shell may have gaps between its marks, so its centre is a mean and needn't be a level. Weight in a distant band can pull a mark far out, and the centre too.", "In reality the 5f states of U are much changed by spin–orbit coupling and by correlation, which are left out, so their figures are only a rough guide.", "The shares of the highest filled and the lowest empty state are means over any states that are degenerate with them. Those within 0.3 eV can differ, since a flatter band nearby can outweigh that state.", "The rest of the states lies in shells that aren't named, such as most elements' outer s, or in no orbital, as between the atoms. Most metals' empty p shells aren't projected on, so their neighbours' counts and shares take in part of that weight.", "The d shell of U is wide enough to take in part of the neighbours' states, so its weight in the filled states can be too high.", "The remaining notes are on the crystal's structure and ground state.", "A partly filled 5f shell has several states in r²SCAN, and a calculation can end in one that is up to 0.1 eV per atom above the lowest, with another gap and another ranking of the magnetic orders.", "The ground state's moments on uranium are the spins alone, without the orbital moments that spin–orbit coupling brings. The real moments on uranium, and their order, may be quite different, or they may vanish.", "r²SCAN puts the filled 5f levels of uranium too high and the empty ones too low, so the real gap may be much wider than r²SCAN's.", "With spin–orbit coupling a gap in r²SCAN is usually too narrow, so it needn't be nearer the real one than the gap without.", "r²SCAN can choose the wrong magnetic order, or give one to a crystal that really has none."], "structure": {"cell": {"a": 5.416, "c": 10.893}, "sites": [["Na", "2a", 0, 0, 0], ["Li", "2b", 0, 0, 0.5], ["Li", "2c", 0, 0.5, 0.25], ["U", "2d", 0, 0.5, 0.75], ["S", "4e", 0, 0, 0.2583], ["S", "4f", 0, 0.5, 0.5204]], "relaxed_in": "r²SCAN", "starting_structure": "a calculated one from the Alexandria database"}, "values": {"filled_shells": {"U 6d": {"electrons_per_atom": 2.7, "centre_eV": null, "lower_mark_eV": null, "upper_mark_eV": -1.6}, "U 5f": {"electrons_per_atom": 2.9, "centre_eV": -0.83, "lower_mark_eV": -2.2, "upper_mark_eV": 0.0}, "S 3p": {"electrons_per_atom": 4.7, "centre_eV": -1.85, "lower_mark_eV": -3.3, "upper_mark_eV": -0.6}}, "shares_within_0.3_eV_of_the_valence_band_top_percent": {"U 5f": 71, "S 3p": 28, "the rest": 1}, "shares_within_0.3_eV_of_the_conduction_band_bottom_percent": {"U 5f": 84, "S 3p": 10, "U 6d": 2, "the rest": 4}, "shares_of_the_highest_filled_state_percent": {"U 5f": 98, "S 3p": 1}, "shares_of_the_lowest_empty_state_percent": {"U 5f": 90, "S 3p": 6, "the rest": 4}}, "ground_state": {"method": "r²SCAN", "program": "our DFT code", "energy_above_hull_meV_per_atom": 42, "magnetic_order": "antiferromagnetic"}, "notes_on_the_results": {"notes": ["Part of U 6d lies far down, among the s bands, which pull its lower mark down to −11.8 eV, and can pull its centre too, which comes out at −4.33 eV, so neither is given as a value."]}, "run_times": {"this_property": ["Our DFT code, r²SCAN single point with density of states (16 atoms, 4×4×4 k-mesh, 648-point k-mesh for the density of states, spin-polarised): 26 s on 16 vCPUs (AMD EPYC)."]}}